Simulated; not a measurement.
{"material": "amorphous SiO₂/largely crystalline HfO₂ with an oxide layer of 75% Dy and 25% Ti", "family": "dipole layers between amorphous silica and largely crystalline hafnia", "design": {"dopant": "Dy", "codopant": "Ti", "share": 25}, "added_cations_1e14_per_cm2": {"Dy": 5.44, "Ti": 1.81}, "method": "Learned potentials made this structure. NEP89 quenched the two films, and PET-MAD relaxed them, and then, with every mass set to 25 u, melted the middle of the stack at 5000 K, held it at 3200 K for 4.5 ps, cooled it to 1400 K in 9 ps and then to 100 K, and relaxed it. r²SCAN in our DFT code at 500 eV (PAW, Γ point, dipole correction) then relaxed it for up to 12 steps, towards 0.12 eV/Å. Atoms tagged 0 stayed where the potentials put them, and those tagged 2 moved as one body. The undoped stacks' and crystalline oxides' values were calculated beforehand in our DFT code, with the same PAW files. A threshold shift is the vacuum step of a blank, which is the same stack with a layer of HfO₂, less this stack's. The learned potential is poor for open 4f shells, so it melted Y in place of Dy, and only the DFT relaxation tells the two apart. There Dy is trivalent, with its 4f electrons held in the core, so their levels are left out of the gap.", "check_against_measurements": "This method missed its check: for six elements, differences between mean shifts were 0.32 V off, where 0.25 was allowed and predicting no change gives 0.44. That supports a large change's direction, and not its size. The other quantities are unchecked. Measured with Dy alone, in other stacks: about −0.25 V from a 1 nm cap, of which an unknown share reached the interface (Van Elshocht et al., Journal of Vacuum Science and Technology B 27, 209, 2009). Measured with Ti alone, in other stacks: about +0.25 V for 1 nm of its oxide (Maeng et al., Applied Physics Letters 96, 082905, 2010).", "limits": "There is no silicon channel, gate metal or fixed charge, and the layer was put at the interface by hand. The potentials have no explicit long-range electrostatics. PET-MAD's energies favour large dipoles more than r²SCAN's do, so it probably exaggerates differences between layers. The slab's free faces can set its gap. The melt's height is fixed by an assumed volume for each oxide, which the added thickness mostly repeats.", "note": "This is one small glass. Its step scatters from glass to glass by 0.6 to 1.2 V, depending on the layer, so only the mean of many is a prediction. A state's shares are as our DFT code divides it among the atoms, and another division would give other shares.", "caution": "Some of these results are doubtful; see the notes after them.", "zero_of_the_shifts": "The blank only adds HfO₂ to HfO₂, which should shift nothing, yet its vacuum step lies 0.26 ± 0.05 V from that of the stack with no layer, for an unknown cause. So the zero of these shifts is unsure by about that much, and those from the blank were mostly more negative than the measured ones. This layer's mean shift is negative from the blank and positive from the stack with no layer, so the calculation doesn't show which way it moves a threshold.", "threshold_shift_of_all_cells_V": {"mean": -0.188, "standard_error": 0.069, "cells": 127, "mean_from_the_stack_with_no_layer": 0.077}, "r2SCAN": {"vacuum_step_hafnia_less_silica_eV": -0.761, "slab_gap_eV": 3.716, "highest_filled_state_shares": {"O": 0.94, "Si": 0.0, "Hf": 0.04, "Dy": 0.01, "Ti": 0.01}, "lowest_empty_state_shares": {"O": 0.24, "Si": 0.01, "Hf": 0.01, "Dy": 0.02, "Ti": 0.73}, "threshold_shift_V": -0.764, "largest_force_left_eV_per_angstrom": 0.106, "dopants": {"Dy": {"effective_coordination_number": 5.02, "oxygen_bond_angstrom": 2.252, "share_of_its_oxygens_on_Si": 0.47, "share_of_its_oxygens_on_Hf": 0.5}, "Ti": {"effective_coordination_number": 3.72, "oxygen_bond_angstrom": 1.816, "share_of_its_oxygens_on_Si": 0.38, "share_of_its_oxygens_on_Hf": 0.25}}, "Si_O_Si_bridges": 40, "oxygens_on_one_Si": 16, "O_O_bonds": 0}, "structure_from_the_learned_potentials": {"cell_angstrom": [10.5, 10.5, 29.0], "elements": "O Si Si O O O Si O O O O Si O Si Si O Si Si O O O Si Si O O O O O O O O O Si O O O Si Si O O O Si O O O O Si O Si O Si O O O O Si O O Si Si O O Si Si O O Si O Si O O O Hf O O Hf O O Hf O O O Hf Hf Hf O O Hf O O Hf O O Hf O O O Hf O O O O O O Hf Hf O O O O O O O O O O O Hf Hf O O O O O O Hf Hf O O Hf O O Hf Hf Hf O O O O Hf O Hf Hf Hf Dy Ti O Ti Dy Dy O O Dy O Dy O O O O O O O O Dy O", "tags": "110111100111101011111011101101111001010000000011000001100111110010010000122122112221122122111222111111122111211212221221112122122211222221111221111111111111111111111", "positions_angstrom": [[1.632, 2.414, 9.141], [1.948, 8.582, 9.345], [0.545, 3.571, 8.772], [9.629, 2.75, 13.318], [10.306, 4.197, 10.05], [7.487, 9.124, 12.908], [4.046, 1.324, 11.61], [4.433, 6.752, 5.185], [5.133, 9.379, 5.681], [10.401, 0.949, 10.154], [4.821, 5.475, 9.403], [9.664, 5.533, 10.764], [8.828, 8.679, 15.139], [8.955, 9.348, 6.822], [6.064, 4.769, 14.38], [5.259, 4.156, 5.241], [0.767, 7.731, 11.91], [10.054, 7.806, 15.94], [2.12, 7.778, 12.712], [4.892, 1.479, 10.187], [6.991, 4.105, 9.912], [8.358, 6.497, 8.075], [7.254, 10.041, 11.569], [4.57, 0.256, 12.684], [2.363, 10.197, 9.473], [4.256, 7.725, 7.622], [8.973, 6.462, 9.604], [8.738, 5.05, 12.003], [6.817, 6.023, 7.999], [1.987, 4.224, 13.974], [9.973, 8.164, 12.801], [4.959, 5.43, 13.481], [5.967, 0.542, 9.374], [9.848, 2.943, 7.798], [9.446, 10.3, 8.036], [6.118, 9.762, 10.408], [4.066, 5.213, 5.619], [1.557, 1.031, 9.998], [5.896, 3.523, 7.651], [5.955, 1.586, 5.726], [10.474, 4.151, 5.508], [6.244, 3.152, 6.106], [1.408, 8.662, 7.859], [2.59, 8.597, 5.618], [10.284, 9.016, 5.896], [8.441, 7.936, 7.396], [10.324, 1.506, 14.046], [1.469, 1.375, 14.012], [6.064, 0.06, 6.34], [7.864, 3.404, 5.919], [1.165, 8.214, 6.326], [2.559, 4.74, 5.172], [1.379, 4.453, 7.675], [7.573, 1.152, 9.355], [10.224, 1.612, 15.691], [1.242, 4.994, 6.123], [0.971, 6.608, 6.154], [2.766, 7.122, 9.42], [8.987, 9.159, 13.566], [9.039, 0.294, 9.514], [8.622, 9.766, 10.698], [4.174, 2.713, 12.514], [9.262, 3.897, 6.583], [3.867, 6.323, 8.412], [0.813, 8.533, 10.499], [5.434, 0.229, 7.839], [4.122, 8.143, 6.024], [0.451, 6.193, 11.478], [6.134, 4.733, 8.713], [9.126, 5.378, 7.225], [7.634, 10.082, 6.182], [3.843, 5.244, 7.218], [4.048, 3.653, 17.321], [5.547, 7.636, 22.012], [5.545, 10.36, 21.818], [1.994, 2.168, 19.467], [9.046, 7.636, 22.01], [7.298, 5.15, 23.773], [7.171, 5.41, 16.984], [7.386, 3.642, 20.328], [9.049, 10.359, 21.819], [0.296, 2.709, 23.823], [9.046, 3.857, 23.4], [9.242, 4.074, 19.774], [8.556, 1.909, 16.747], [3.795, 5.15, 23.773], [9.044, 2.385, 22.01], [2.059, 9.262, 19.799], [3.795, 7.958, 23.825], [7.296, 2.708, 23.828], [9.13, 7.406, 19.406], [1.808, 0.193, 18.523], [5.355, 2.381, 18.538], [9.048, 9.106, 23.402], [0.297, 7.958, 23.825], [0.297, 10.401, 23.776], [9.041, 0.05, 17.585], [2.174, 5.524, 19.424], [0.808, 3.848, 19.544], [5.846, 9.924, 17.874], [2.161, 7.651, 18.522], [7.35, 6.707, 20.241], [5.665, 5.083, 18.379], [0.295, 5.151, 23.773], [2.047, 3.856, 23.4], [7.525, 9.273, 17.088], [3.668, 1.261, 20.258], [3.82, 2.285, 15.276], [7.296, 10.399, 23.776], [7.247, 0.904, 20.203], [2.452, 2.417, 17.515], [9.048, 5.11, 21.816], [3.861, 6.37, 20.216], [2.047, 10.359, 21.818], [5.547, 5.11, 21.817], [5.547, 2.385, 22.013], [7.834, 9.01, 19.182], [5.547, 3.857, 23.4], [7.296, 6.521, 22.3], [10.426, 9.029, 19.829], [8.706, 5.411, 18.418], [8.387, 3.833, 16.19], [2.047, 2.385, 22.01], [2.411, 1.331, 11.358], [3.796, 2.709, 23.826], [3.796, 1.27, 22.301], [5.537, 3.934, 20.003], [7.297, 7.958, 23.827], [2.045, 5.11, 21.817], [2.047, 9.106, 23.401], [0.289, 1.269, 20.272], [3.432, 3.778, 19.609], [0.295, 6.52, 22.299], [5.547, 9.107, 23.402], [0.295, 1.27, 22.3], [2.046, 7.637, 22.009], [3.796, 10.4, 23.776], [3.374, 9.625, 16.445], [4.133, 9.215, 19.779], [5.389, 0.438, 19.498], [9.319, 7.782, 17.383], [7.295, 1.271, 22.302], [3.796, 6.521, 22.299], [9.12, 0.231, 19.612], [7.727, 3.108, 11.6], [2.798, 2.701, 13.802], [7.3, 5.762, 14.855], [2.553, 8.103, 16.681], [9.242, 4.78, 14.275], [5.546, 7.55, 19.267], [0.239, 6.319, 20.148], [9.025, 2.362, 18.65], [3.006, 6.17, 13.762], [10.293, 6.391, 15.252], [1.932, 0.67, 16.325], [6.756, 3.448, 13.65], [3.36, 6.981, 15.642], [0.883, 8.748, 15.99], [9.643, 0.128, 13.548], [6.685, 7.352, 17.236], [2.808, 5.144, 17.567], [5.55, 4.329, 15.922], [7.133, 1.049, 12.191], [5.804, 1.376, 14.116], [7.182, 0.714, 15.8]]}, "structure_after_r2SCAN": {"cell_angstrom": [10.5, 10.5, 29.0], "elements": "O Si Si O O O Si O O O O Si O Si Si O Si Si O O O Si Si O O O O O O O O O Si O O O Si Si O O O Si O O O O Si O Si O Si O O O O Si O O Si Si O O Si Si O O Si O Si O O O Hf O O Hf O O Hf O O O Hf Hf Hf O O Hf O O Hf O O Hf O O O Hf O O O O O O Hf Hf O O O O O O O O O O O Hf Hf O O O O O O Hf Hf O O Hf O O Hf Hf Hf O O O O Hf O Hf Hf Hf Dy Ti O Ti Dy Dy O O Dy O Dy O O O O O O O O Dy O", "tags": "110111100111101011111011101101111001010000000011000001100111110010010000122122112221122122111222111111122111211212221221112122122211222221111221111111111111111111111", "positions_angstrom": [[1.616, 2.39, 9.102], [1.936, 8.573, 9.344], [0.545, 3.571, 8.772], [9.61, 2.664, 13.093], [10.298, 4.168, 10.049], [7.387, 9.033, 12.791], [4.059, 1.341, 11.514], [4.433, 6.752, 5.185], [5.133, 9.379, 5.681], [10.389, 0.934, 10.162], [4.817, 5.471, 9.4], [9.677, 5.526, 10.744], [8.761, 8.58, 14.971], [8.955, 9.348, 6.822], [6.032, 4.749, 14.112], [5.259, 4.156, 5.241], [0.728, 7.719, 11.851], [10.02, 7.726, 15.738], [2.062, 7.847, 12.668], [4.892, 1.506, 10.101], [7.029, 4.109, 9.87], [8.358, 6.497, 8.075], [7.194, 10.004, 11.499], [4.53, 0.246, 12.576], [2.359, 10.185, 9.502], [4.256, 7.725, 7.622], [9.0, 6.465, 9.588], [8.741, 5.034, 11.955], [6.817, 6.023, 7.999], [1.945, 4.144, 13.73], [9.865, 8.063, 12.659], [4.983, 5.482, 13.197], [5.978, 0.557, 9.343], [9.848, 2.943, 7.798], [9.446, 10.3, 8.036], [6.08, 9.746, 10.321], [4.066, 5.213, 5.619], [1.541, 1.027, 9.983], [5.896, 3.523, 7.651], [5.955, 1.586, 5.726], [10.474, 4.151, 5.508], [6.244, 3.152, 6.106], [1.408, 8.662, 7.859], [2.59, 8.597, 5.618], [10.284, 9.016, 5.896], [8.441, 7.936, 7.396], [10.266, 1.408, 13.838], [1.396, 1.26, 13.785], [6.064, 0.06, 6.34], [7.864, 3.404, 5.919], [1.165, 8.214, 6.326], [2.559, 4.74, 5.172], [1.379, 4.453, 7.675], [7.582, 1.164, 9.34], [10.159, 1.524, 15.471], [1.242, 4.994, 6.123], [0.971, 6.608, 6.154], [2.761, 7.117, 9.413], [8.895, 9.074, 13.414], [9.032, 0.281, 9.508], [8.58, 9.73, 10.643], [4.206, 2.724, 12.402], [9.262, 3.897, 6.583], [3.867, 6.323, 8.412], [0.753, 8.512, 10.436], [5.434, 0.229, 7.839], [4.122, 8.143, 6.024], [0.503, 6.158, 11.421], [6.134, 4.733, 8.713], [9.126, 5.378, 7.225], [7.634, 10.082, 6.182], [3.843, 5.244, 7.218], [3.93, 3.524, 17.019], [5.449, 7.487, 21.717], [5.448, 10.21, 21.524], [1.897, 2.038, 19.184], [8.949, 7.486, 21.716], [7.201, 5.001, 23.478], [7.071, 5.286, 16.752], [7.282, 3.501, 20.028], [8.951, 10.21, 21.524], [0.198, 2.56, 23.528], [8.949, 3.708, 23.105], [9.149, 3.947, 19.505], [8.486, 1.778, 16.522], [3.698, 5.001, 23.478], [8.947, 2.236, 21.716], [1.956, 9.128, 19.522], [3.698, 7.809, 23.53], [7.198, 2.559, 23.534], [9.034, 7.27, 19.159], [1.718, 0.048, 18.236], [5.254, 2.238, 18.243], [8.95, 8.957, 23.107], [0.2, 7.809, 23.53], [0.2, 10.252, 23.481], [8.964, -0.086, 17.322], [2.075, 5.385, 19.123], [0.711, 3.709, 19.252], [5.756, 9.742, 17.643], [2.087, 7.519, 18.233], [7.235, 6.561, 19.956], [5.54, 4.945, 18.08], [0.198, 5.002, 23.478], [1.95, 3.707, 23.105], [7.447, 9.144, 16.85], [3.57, 1.136, 19.969], [3.717, 2.2, 15.073], [7.199, 10.25, 23.481], [7.148, 0.764, 19.908], [2.342, 2.284, 17.239], [8.951, 4.961, 21.521], [3.774, 6.225, 19.917], [1.95, 10.21, 21.524], [5.45, 4.961, 21.522], [5.45, 2.236, 21.718], [7.766, 8.879, 18.928], [5.45, 3.708, 23.105], [7.198, 6.372, 22.005], [10.346, 8.889, 19.572], [8.62, 5.283, 18.152], [8.29, 3.695, 15.968], [1.95, 2.235, 21.716], [2.41, 1.401, 11.313], [3.699, 2.56, 23.531], [3.699, 1.121, 22.006], [5.434, 3.81, 19.709], [7.2, 7.809, 23.532], [1.948, 4.961, 21.522], [1.949, 8.957, 23.106], [0.21, 1.119, 19.985], [3.332, 3.643, 19.303], [0.198, 6.371, 22.004], [5.45, 8.957, 23.107], [0.198, 1.121, 22.005], [1.949, 7.487, 21.714], [3.699, 10.251, 23.482], [3.337, 9.498, 16.158], [4.024, 9.092, 19.514], [5.288, 0.317, 19.217], [9.288, 7.67, 17.169], [7.198, 1.121, 22.007], [3.698, 6.372, 22.004], [9.035, 0.09, 19.347], [7.814, 3.032, 11.492], [2.72, 2.605, 13.574], [7.281, 5.689, 14.658], [2.505, 7.983, 16.406], [9.23, 4.682, 14.155], [5.44, 7.441, 19.006], [0.148, 6.175, 19.862], [8.948, 2.224, 18.409], [2.985, 6.095, 13.486], [10.293, 6.31, 15.064], [1.872, 0.525, 16.057], [6.741, 3.423, 13.414], [3.321, 6.832, 15.392], [0.831, 8.693, 15.747], [9.558, 0.037, 13.362], [6.635, 7.222, 17.008], [2.673, 4.993, 17.265], [5.452, 4.24, 15.603], [7.093, 1.007, 12.11], [5.745, 1.412, 13.991], [7.091, 0.62, 15.589]]}, "notes_on_the_results": {"known_limit": "Where our DFT code holds a lanthanide's 4f shell in the core, it uses pslibrary's PAW files with an added f projector. That projector was set by agreement with VASP, so a repeat in VASP isn't wholly independent. "}, "run_times": ["melt and quench of 2 cells with the learned potential PET-MAD, 64 runs (165 atoms): 1,990 to 5,839 s each on 4 vCPUs (AMD EPYC, Intel Xeon).", "r²SCAN relaxation in our DFT code, 128 runs (165 atoms): 114 to 1,464 s each on 16 vCPUs (AMD EPYC, Intel Xeon).", "HSE06 single point in our DFT code, 4 runs (165 atoms): 517 to 882 s each on 16 vCPUs (AMD EPYC)."]}